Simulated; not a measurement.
{"material": "amorphous SiO₂/largely crystalline HfO₂ with an oxide layer of 75% Ta and 25% Ba", "family": "dipole layers between amorphous silica and largely crystalline hafnia", "design": {"dopant": "Ta", "codopant": "Ba", "share": 25}, "added_cations_1e14_per_cm2": {"Ba": 1.81, "Ta": 5.44}, "method": "Learned potentials made this structure. NEP89 quenched the two films, and PET-MAD relaxed them, and then, with every mass set to 25 u, melted the middle of the stack at 5000 K, held it at 3200 K for 4.5 ps, cooled it to 1400 K in 9 ps and then to 100 K, and relaxed it. r²SCAN at 500 eV (PAW, Γ point, dipole correction) then relaxed it for up to 12 steps, towards 0.12 eV/Å. Atoms tagged 0 stayed where the potentials put them, and those tagged 2 moved as one body. The undoped stacks' and crystalline oxides' values were calculated beforehand in the DFT code, with the same PAW files. A threshold shift is the vacuum step of a blank, which is the same stack with a layer of HfO₂, less this stack's.", "check_against_measurements": "This method missed its check: for six elements, differences between mean shifts were 0.32 V off, where 0.25 was allowed and predicting no change gives 0.44. That supports a large change's direction, and not its size. The other quantities are unchecked. No measured shift was compared for Ba.", "limits": "There is no silicon channel, gate metal or fixed charge, and the layer was put at the interface by hand. The potentials have no explicit long-range electrostatics. PET-MAD's energies favour large dipoles more than r²SCAN's do, so it probably exaggerates differences between layers. The slab's free faces can set its gap. The melt's height is fixed by an assumed volume for each oxide, which the added thickness mostly repeats.", "note": "This is one small glass. Its step scatters from glass to glass by 0.6 to 1.2 V, depending on the layer, so only the mean of many is a prediction. A state's shares are as the DFT code divides it among the atoms, and another division would give other shares.", "zero_of_the_shifts": "The blank only adds HfO₂ to HfO₂, which should shift nothing, yet its vacuum step lies 0.26 ± 0.05 V from that of the stack with no layer, for an unknown cause. So the zero of these shifts is unsure by about that much, and those from the blank were mostly more negative than the measured ones.", "threshold_shift_of_all_cells_V": {"mean": -0.51, "standard_error": 0.082, "cells": 127, "mean_from_the_stack_with_no_layer": -0.246}, "r2SCAN": {"vacuum_step_hafnia_less_silica_eV": -1.326, "slab_gap_eV": 3.541, "highest_filled_state_shares": {"Si": 0.05, "O": 0.94, "Hf": 0.0, "Ta": 0.0, "Ba": 0.01}, "lowest_empty_state_shares": {"Si": 0.0, "O": 0.36, "Hf": 0.03, "Ta": 0.61, "Ba": 0.0}, "threshold_shift_V": -0.079, "largest_force_left_eV_per_angstrom": 0.095, "dopants": {"Ba": {"effective_coordination_number": 4.59, "oxygen_bond_angstrom": 2.729, "share_of_its_oxygens_on_Si": 0.6, "share_of_its_oxygens_on_Hf": 0.4}, "Ta": {"effective_coordination_number": 4.55, "oxygen_bond_angstrom": 1.924, "share_of_its_oxygens_on_Si": 0.09, "share_of_its_oxygens_on_Hf": 0.68}}, "Si_O_Si_bridges": 45, "oxygens_on_one_Si": 6, "O_O_bonds": 0}, "structure_from_the_learned_potentials": {"cell_angstrom": [10.5, 10.5, 30.0], "elements": "Si O Si O O Si Si O Si O O O O Si O Si O O O O Si O Si O O Si Si Si O O O O Si O O Si O O O Si O O O Si O Si O O O O O O O Si Si O O O O O O O Si Si Si O Si O O Si O O O Hf O O O Hf Hf O Hf O O O O O O O O O O Hf O O O Hf O O O Hf O O O O O Hf O O O Hf O Hf O Hf Hf O Hf O O O O O Hf Hf O Hf Hf O O O Hf O Hf Hf O O Hf O O O Hf O Hf Hf O O O O O Ta O O O O Ta O O Ta Ta Ta Ba O O Ba O Ta O O O", "tags": "0000110001101111111110100001111010101101010011010100110011100000000011001221112122121221222111111121221122212212212212111222111122122112212221111111111111111111111111111", "positions_angstrom": [[4.75, 7.036, 8.788], [2.42, 5.132, 6.043], [0.911, 1.338, 6.308], [9.968, 1.146, 5.538], [8.527, 3.386, 11.099], [7.282, 5.6, 9.427], [4.015, 5.354, 6.42], [6.361, 6.863, 8.998], [9.177, 10.267, 5.972], [10.401, 7.846, 10.262], [4.768, 0.28, 11.684], [8.077, 5.046, 8.141], [2.289, 3.848, 13.997], [3.67, 1.212, 10.871], [6.333, 4.504, 10.226], [1.133, 8.532, 11.163], [2.71, 5.061, 10.706], [7.134, 4.835, 12.759], [4.383, 1.281, 9.423], [1.982, 8.825, 9.752], [1.659, 4.85, 9.476], [4.184, 5.686, 8.029], [3.292, 6.436, 11.468], [8.884, 2.545, 8.253], [4.571, 6.675, 5.632], [6.017, 2.934, 6.395], [1.333, 4.062, 6.636], [6.348, 0.8, 11.646], [8.482, 6.792, 14.063], [1.973, 9.315, 15.637], [1.999, 7.411, 11.934], [9.097, 10.41, 7.612], [9.484, 4.718, 11.032], [2.568, 8.235, 5.651], [2.165, 0.786, 10.498], [8.727, 3.839, 7.28], [0.636, 9.853, 11.948], [6.839, 0.869, 10.048], [7.56, 3.459, 6.191], [8.518, 5.262, 13.569], [10.188, 4.301, 6.643], [6.311, 2.415, 12.081], [1.618, 2.688, 5.802], [0.97, 7.788, 9.004], [1.497, 6.295, 8.817], [0.715, 0.829, 11.209], [4.386, 8.223, 7.728], [0.818, 2.016, 12.354], [6.209, 0.022, 7.647], [10.01, 0.915, 10.099], [0.701, 8.116, 7.469], [10.209, 9.089, 5.451], [0.256, 4.376, 10.141], [2.255, 2.482, 13.104], [6.171, 10.5, 6.017], [0.667, 1.459, 7.907], [8.498, 5.915, 10.467], [3.392, 2.459, 11.921], [4.126, 7.214, 10.257], [5.818, 1.536, 5.556], [7.659, 10.104, 5.441], [1.819, 3.884, 8.158], [4.148, 8.184, 6.106], [5.887, 1.155, 8.757], [1.2, 8.951, 6.165], [4.926, 4.071, 6.003], [9.696, 1.158, 8.497], [5.078, 9.391, 5.516], [9.809, 5.064, 12.569], [6.992, 3.767, 11.525], [1.77, 10.483, 6.177], [5.759, 2.565, 7.966], [2.573, 6.78, 16.504], [4.253, 2.444, 24.134], [0.252, 9.448, 22.546], [6.636, 4.212, 20.792], [1.768, 9.25, 18.699], [2.825, 7.436, 18.395], [6.919, 7.694, 23.032], [4.524, 5.125, 15.847], [4.255, 5.943, 24.133], [3.11, 0.695, 24.556], [6.673, 0.633, 20.908], [5.552, 7.693, 24.504], [9.877, 0.225, 15.601], [0.255, 5.946, 22.546], [5.503, 9.447, 22.548], [6.659, 2.272, 19.002], [0.3, 4.194, 24.501], [8.029, 2.444, 22.743], [8.031, 5.945, 22.741], [2.583, 4.219, 19.317], [6.478, 7.656, 20.998], [4.84, 7.85, 17.382], [4.166, 0.597, 20.28], [5.322, 5.969, 20.433], [10.061, 7.998, 16.548], [9.36, 0.63, 20.664], [8.359, 4.195, 24.554], [0.06, 6.14, 20.466], [5.5, 2.446, 22.547], [3.111, 7.695, 24.555], [4.092, 5.609, 18.58], [1.39, 7.732, 20.96], [0.25, 2.443, 22.543], [9.504, 2.443, 24.13], [3.108, 4.195, 24.559], [9.484, 7.734, 20.135], [5.55, 4.193, 24.503], [9.507, 9.444, 24.134], [3.977, 2.64, 18.619], [9.504, 5.943, 24.131], [0.303, 0.696, 24.503], [7.879, 4.089, 18.979], [1.668, 4.195, 23.03], [2.781, 9.445, 22.744], [9.153, 6.232, 16.061], [5.503, 5.944, 22.546], [6.537, 9.53, 18.851], [1.436, 0.598, 20.758], [1.362, 4.231, 20.938], [8.361, 0.696, 24.558], [4.255, 9.445, 24.133], [6.918, 0.695, 23.032], [9.098, 2.396, 18.805], [0.142, 9.367, 20.329], [5.409, 9.33, 20.507], [4.093, 4.163, 20.676], [2.778, 2.445, 22.745], [2.782, 5.944, 22.744], [5.295, 2.392, 20.435], [5.551, 0.696, 24.505], [1.667, 0.694, 23.029], [2.556, 0.776, 19.011], [4.143, 0.051, 17.63], [8.03, 9.445, 22.75], [1.67, 7.694, 23.03], [9.79, 10.1, 18.424], [8.361, 7.692, 24.558], [0.302, 7.696, 24.502], [6.917, 4.194, 23.03], [9.387, 4.375, 20.374], [7.996, 0.666, 19.136], [10.413, 2.478, 20.412], [4.216, 6.309, 12.734], [7.11, 0.356, 16.804], [8.91, 5.229, 17.724], [1.446, 2.512, 19.097], [4.528, 1.997, 15.781], [5.739, 6.134, 17.169], [8.6, 4.414, 14.936], [2.532, 3.977, 16.953], [6.625, 6.003, 18.873], [7.187, 10.465, 12.684], [4.506, 3.406, 16.888], [6.249, 4.089, 17.274], [1.862, 0.885, 17.016], [5.68, 9.708, 17.032], [3.102, 0.272, 15.655], [0.268, 9.715, 16.746], [6.138, 7.905, 13.242], [1.495, 5.979, 18.961], [2.548, 1.212, 14.126], [8.046, 1.667, 14.636], [4.124, 7.799, 19.994], [2.281, 5.195, 15.513], [7.067, 6.949, 16.224], [0.509, 5.495, 15.499], [4.819, 9.749, 15.284]]}, "structure_after_r2SCAN": {"cell_angstrom": [10.5, 10.5, 30.0], "elements": "Si O Si O O Si Si O Si O O O O Si O Si O O O O Si O Si O O Si Si Si O O O O Si O O Si O O O Si O O O Si O Si O O O O O O O Si Si O O O O O O O Si Si Si O Si O O Si O O O Hf O O O Hf Hf O Hf O O O O O O O O O O Hf O O O Hf O O O Hf O O O O O Hf O O O Hf O Hf O Hf Hf O Hf O O O O O Hf Hf O Hf Hf O O O Hf O Hf Hf O O Hf O O O Hf O Hf Hf O O O O O Ta O O O O Ta O O Ta Ta Ta Ba O O Ba O Ta O O O", "tags": "0000110001101111111110100001111010101101010011010100110011100000000011001221112122121221222111111121221122212212212212111222111122122112212221111111111111111111111111111", "positions_angstrom": [[4.75, 7.036, 8.788], [2.42, 5.132, 6.043], [0.911, 1.338, 6.308], [9.968, 1.146, 5.538], [8.436, 3.316, 11.022], [7.269, 5.585, 9.421], [4.015, 5.354, 6.42], [6.361, 6.863, 8.998], [9.177, 10.267, 5.972], [10.382, 7.859, 10.244], [4.673, 0.238, 11.6], [8.077, 5.046, 8.141], [2.223, 3.803, 13.735], [3.604, 1.151, 10.732], [6.282, 4.502, 10.193], [1.121, 8.482, 11.17], [2.679, 5.04, 10.684], [7.07, 4.758, 12.722], [4.34, 1.2, 9.309], [2.011, 8.764, 9.777], [1.617, 4.83, 9.473], [4.184, 5.686, 8.029], [3.266, 6.39, 11.458], [8.884, 2.545, 8.253], [4.571, 6.675, 5.632], [6.017, 2.934, 6.395], [1.333, 4.062, 6.636], [6.243, 0.766, 11.622], [8.464, 6.672, 14.004], [1.858, 9.164, 15.139], [1.963, 7.344, 11.936], [9.097, 10.41, 7.612], [9.434, 4.619, 11.016], [2.568, 8.235, 5.651], [2.101, 0.707, 10.394], [8.727, 3.839, 7.28], [0.635, 9.812, 11.941], [6.802, 0.861, 10.057], [7.56, 3.459, 6.191], [8.453, 5.138, 13.545], [10.188, 4.301, 6.643], [6.208, 2.378, 12.049], [1.618, 2.688, 5.802], [0.97, 7.788, 9.004], [1.429, 6.273, 8.818], [0.675, 0.758, 11.149], [4.386, 8.223, 7.728], [0.762, 1.998, 12.214], [6.209, 0.022, 7.647], [9.95, 0.843, 10.08], [0.701, 8.116, 7.469], [10.209, 9.089, 5.451], [0.22, 4.322, 10.13], [2.223, 2.434, 12.89], [6.171, 10.5, 6.017], [0.667, 1.459, 7.907], [8.476, 5.864, 10.488], [3.337, 2.453, 11.698], [4.134, 7.184, 10.27], [5.818, 1.536, 5.556], [7.659, 10.104, 5.441], [1.819, 3.884, 8.158], [4.148, 8.184, 6.106], [5.887, 1.155, 8.757], [1.2, 8.951, 6.165], [4.926, 4.071, 6.003], [9.696, 1.158, 8.497], [5.078, 9.391, 5.516], [9.749, 4.878, 12.573], [6.912, 3.711, 11.476], [1.77, 10.483, 6.177], [5.759, 2.565, 7.966], [2.459, 6.677, 16.209], [3.994, 2.151, 23.755], [-0.007, 9.154, 22.167], [6.41, 3.917, 20.438], [1.632, 9.018, 18.343], [2.595, 7.174, 18.145], [6.659, 7.401, 22.652], [4.414, 4.947, 15.582], [3.996, 5.649, 23.754], [2.85, 0.401, 24.177], [6.441, 0.365, 20.535], [5.292, 7.399, 24.125], [9.724, -0.012, 15.225], [-0.005, 5.653, 22.167], [5.244, 9.153, 22.169], [6.473, 2.018, 18.638], [0.04, 3.9, 24.122], [7.769, 2.151, 22.364], [7.772, 5.651, 22.362], [2.383, 3.931, 18.95], [6.264, 7.373, 20.628], [4.663, 7.629, 17.164], [3.96, 0.305, 19.902], [5.088, 5.694, 20.088], [10.079, 7.806, 16.312], [9.134, 0.339, 20.285], [8.1, 3.901, 24.175], [-0.226, 5.835, 20.023], [5.241, 2.152, 22.168], [2.852, 7.402, 24.176], [3.924, 5.371, 18.264], [1.146, 7.426, 20.543], [-0.01, 2.15, 22.164], [9.245, 2.15, 23.752], [2.849, 3.902, 24.18], [9.253, 7.489, 19.738], [5.291, 3.9, 24.124], [9.248, 9.15, 23.755], [3.814, 2.366, 18.26], [9.244, 5.65, 23.752], [0.043, 0.402, 24.124], [7.707, 3.849, 18.73], [1.408, 3.901, 22.651], [2.522, 9.152, 22.365], [9.088, 6.098, 16.016], [5.244, 5.65, 22.167], [6.375, 9.249, 18.528], [1.212, 0.34, 20.387], [1.128, 3.933, 20.543], [8.102, 0.403, 24.179], [3.996, 9.151, 23.754], [6.658, 0.401, 22.654], [8.912, 2.164, 18.434], [-0.079, 9.089, 19.948], [5.205, 9.042, 20.148], [3.871, 3.868, 20.324], [2.519, 2.152, 22.366], [2.522, 5.65, 22.365], [5.095, 2.099, 20.062], [5.292, 0.403, 24.126], [1.408, 0.4, 22.65], [2.381, 0.503, 18.651], [4.04, -0.199, 17.231], [7.77, 9.151, 22.371], [1.41, 7.401, 22.651], [9.687, 9.925, 18.036], [8.101, 7.398, 24.178], [0.042, 7.402, 24.123], [6.658, 3.901, 22.651], [9.139, 4.027, 20.167], [7.797, 0.411, 18.744], [10.227, 2.17, 20.043], [4.172, 6.226, 12.731], [7.023, 0.076, 16.56], [8.921, 5.18, 17.768], [1.263, 2.225, 18.708], [4.546, 1.794, 15.463], [5.582, 5.946, 16.889], [8.461, 4.302, 14.922], [2.45, 3.774, 16.631], [6.448, 5.728, 18.585], [7.07, 10.417, 12.655], [4.426, 3.182, 16.583], [6.164, 3.892, 16.943], [1.753, 0.623, 16.641], [5.582, 9.396, 16.7], [3.058, 0.031, 15.291], [0.202, 9.574, 16.37], [6.194, 7.787, 13.011], [1.291, 5.679, 18.596], [2.559, 1.135, 13.853], [7.868, 1.606, 14.587], [3.894, 7.519, 19.726], [2.171, 5.072, 15.266], [6.956, 6.874, 16.091], [0.386, 5.273, 15.391], [4.758, 9.479, 14.936]]}, "run_times": ["melt and quench of 2 cells with the learned potential PET-MAD, 64 runs (169 atoms): 2,035 to 5,130 s each on 4 vCPUs (AMD EPYC, Intel Xeon).", "r²SCAN relaxation, 128 runs (169 atoms): 124 to 1,449 s each on 16 vCPUs (AMD EPYC, Intel Xeon).", "HSE06 single point, 4 runs (169 atoms): 440 to 736 s each on 16 vCPUs (AMD EPYC, Intel Xeon)."]}